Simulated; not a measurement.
{"formula": "SrSiTeO6", "space_group": "P312", "property": "piezoelectric response", "method": {"name": "r²SCAN, from the Berry phases and stresses of strained cells, the Born charges and the vibrations at Γ, at 0 K", "program": "dft", "known_error": "In our tests of r²SCAN on three crystals like wurtzite, d₃₃ was 2 to 20% from the measured one, and a soft crystal's coefficients, or those whose electrons' and atoms' parts largely cancel, can be much further off."}, "notes": ["The coefficients are the independent ones of one domain, in Voigt's notation, with x along a and y in the plane of a and b. e is for a held strain, and d for a free crystal. Both change sign in the inverted crystal.", "The values leave out spin–orbit coupling.", "The remaining notes are on the crystal's structure and ground state.", "The gap in r²SCAN is typically 20 to 30% too narrow, by our tests."], "values": {"largest_longitudinal_e_C_per_m2": 0.21, "largest_longitudinal_d_pC_per_N": 1.8, "largest_shear_d_pC_per_N": 5.0, "size_of_hydrostatic_d_pC_per_N": 0.0, "largest_longitudinal_g_mV_m_per_N": 20.2, "largest_thickness_coupling_k2_percent": 0.2, "largest_shear_thickness_coupling_k2_percent": 1.0, "largest_clamped_film_e31f_C_per_m2": 0.37, "largest_harvesting_figure_GPa": 1.6, "e_C_per_m2": {"e14": -0.13, "e22": -0.21}, "d_pC_per_N": {"d14": -4.4, "d22": -1.8}, "elastic_constants_GPa": {"C11": 293, "C12": 116, "C13": 57.4, "C33": 145, "C44": 48.0, "C15": -22.1}}, "structure": {"cell": {"a": 4.952, "c": 5.44}, "sites": [["Sr", "1a", 0, 0, 0], ["Si", "1d", "1/3", "2/3", 0.5], ["Te", "1f", "2/3", "1/3", 0.5], ["O", "6l", 0.0187, 0.3912, 0.6915]], "relaxed_in": "r²SCAN", "starting_structure": "a calculated one, made by putting other elements into a structure from the Materials Project or the Crystallography Open Database and relaxing it with the learned potential PET-OMat"}, "ground_state": {"method": "r²SCAN", "program": "dft", "energy_above_hull_meV_per_atom": 9, "magnetic_order": "none"}, "notes_on_the_results": {"notes": ["The longitudinal e is largest in size along the lattice's [1 −1 0], at −0.21 C/m². Of that, +0.06 comes from the electrons with the atoms held, and −0.27 from the atoms' shifts, to which the vibration at 350 cm⁻¹ (80% O and 20% Te, by kinetic energy) gives −0.26.", "A plate's most nearly longitudinal thickness vibration has a coupling k² of up to 0.2%, with the plate's normal along the lattice's [1 −1 0]. Along it, the static permittivity with the cell held is 9.7, and the stiffness against stretching is 293 GPa. A shear thickness vibration's k² is up to 1.0%, with the normal along (x, y, z) = (−0.85, 0.00, 0.53). Its motion is along (x, y, z) = (0.00, 1.00, 0.00), with an e of 0.21 C/m² in size and a stiffness at zero field of 57.1 GPa. The static permittivity along that normal is 8.9.", "In a film that its substrate holds in the plane, the transverse coefficient e₃₁,f, which is the charge on its faces for a stretch in the plane, is up to 0.37 C/m² in size, with the film's normal along the lattice's [1 −1 0]. With that normal, e₃₁,f is +0.37 C/m² for a stretch along (x, y, z) = (0.46, 0.79, −0.41), against −0.02 for one across that. Of the +0.37, 0.00 comes from the electrons with the atoms held, and +0.37 from the atoms' shifts, to which the vibration at 465 cm⁻¹ (85% O and 12% Te, by kinetic energy) gives +0.43. The harvesting figure e₃₁,f²/ε is up to 1.6 GPa, with the normal along the lattice's [1 −1 0], where the film's relative permittivity is 9.7.", "In size, the largest longitudinal d is 1.8 pC/N, along the lattice's [1 −1 0]. The largest voltage coefficient g of a plate with electrodes on its faces, which is d over the free crystal's permittivity, both along its normal, is 20.2 mV m/N, along the lattice's [1 −1 0]. The largest shear coefficient of any cut is 5.0 pC/N in size, with the field along (x, y, z) = (0.94, 0.00, 0.33), and the shear in the plane normal to the field. The crystal isn't polar, so an equal pressure on all sides gives no polarisation."]}, "run_times": {"this_property": ["r²SCAN DFPT Γ-point phonons, permittivity and Born charges with their ground state (9 atoms, 81 k-points, further k-points of its own for the field's response): 55 s on 4 vCPUs (Intel Xeon Platinum 8488C).", "r²SCAN single point with Berry-phase polarisation, 5 runs (9 atoms, 5×5×5 k-mesh): 8 to 11 s each on 4 vCPUs (AMD EPYC), summing to 50 s.", "Together these used 7.0 vCPU-minutes."]}}